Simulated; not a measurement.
{"formula": "Ag3Cr3TiS8", "space_group": "Cm", "property": "altermagnetism and spin splitting", "method": {"name": "r²SCAN", "program": "dft", "known_error": "Its classing of a given order agreed with a second analysis for all 137 antiferromagnets in our tests, so it is as sure as the calculated order and structure."}, "notes": ["These values belong to the calculated collinear order, which may well not be the real one, and another order would have others.", "The remaining notes are on the crystal's structure and ground state.", "r²SCAN can choose the wrong magnetic order, or give one to a crystal that really has none."], "caution": "The crystal's structure or ground state is in some doubt; see the notes after the results.", "values": {"is_altermagnet": false, "largest_spin_moment_within_a_sphere_μB": 2.73}, "structure": {"cell": {"a": 12.16, "b": 6.988, "c": 7.892, "beta": 121.06}, "sites": [["Ag", "2a", 0, 0, 0], ["Ag", "2a", 0.2659, 0, 0.072], ["Ag", "2a", 0.5414, 0, 0.9842], ["Cr", "2a", 0.8933, 0, 0.5272], ["Cr", "4b", 0.1446, 0.2517, 0.5314], ["Ti", "2a", 0.4145, 0, 0.5269], ["S", "2a", 0.1245, 0, 0.7179], ["S", "2a", 0.1664, 0, 0.3454], ["S", "2a", 0.6367, 0, 0.7419], ["S", "2a", 0.6651, 0, 0.3412], ["S", "4b", 0.3753, 0.2509, 0.725], ["S", "4b", 0.413, 0.2553, 0.3257]], "relaxed_in": "r²SCAN", "starting_structure": "a calculated one from the Alexandria database"}, "ground_state": {"method": "r²SCAN", "program": "dft", "energy_above_hull_meV_per_atom": 14, "magnetic_order": "antiferromagnetic", "kind_of_order_is_decided_in_this_method": false}, "notes_on_the_results": {"notes": ["In the calculated order, spins are parallel out to 7.01 Å, and opposed in all of the Cr1–Cr2 pairs at 7.03 Å and in all of the Cr2–Cr2 pairs at 7.05 Å. An element's sites are numbered as they come in the structure. The real crystal's pattern can be another.", "It isn't an altermagnet, since a translation takes one spin's atoms to the other's, which makes the two spins' bands the same at every k-point. None of the orders that were searched is one.", "The remaining notes are on the crystal's structure and ground state.", "The crystal's relaxation began in space group R-3m with 15 atoms in the primitive cell, and didn't keep that symmetry.", "Without a U, the gap in r²SCAN of a compound with moments on an open d shell can be several times too narrow."]}}